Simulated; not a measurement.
{"material": "amorphous Zr₆₂La₃₈ oxide", "family": "amorphous high-κ oxides", "design": {"base": "Zr", "second": "La", "second_percent": 38, "third": null, "third_percent": 0, "fourth": null, "fourth_percent": 0, "nitrogen": 0}, "nominal_atomic_percent": {"La": 13.52, "O": 64.41, "Zr": 22.06}, "method": "One cell of this glass, which learned potentials quenched from the melt and DFT then relaxed. One cell's values scatter about the glass's. Springs kept the hot anions from pairing. So fast a quench leaves more disorder than a real glass has, and the composition may really crystallise or unmix. VASP then calculated the cells in r²SCAN+rVV10 at one k-point, without spin. A cell counts as relaxed if no force is over 0.15 eV/Å. A learned potential proposes how the ions follow a strain or a field, and directions in which it slides are pinned. That can leave one cell's modulus a fifth too high. The moduli are Voigt's averages, an upper bound. Neighbours are counted within 1.32 times the cation's usual distance to its three nearest anions, and their means are over the cations. The mean bond length averages each kind of bond's median. The formation energy is from the elements' crystals and molecules, whose runs had their own cutoff and k-meshes, with no correction. The electrons' responses are plain r²SCAN's. The spectrum is of independent electrons on a finer mesh, with the empty bands raised by HSE06's shift. Tauc's line is fitted where α is 30,000 to 200,000 per cm, and no gap is given where it ends well below the cells' lowest transitions. The index is at 633 nm, from ε∞ in a finite field, with that spectrum's dispersion.", "check_against_measurements": {"summary": "Against measurements on dense films and bulk glasses of oxides and oxynitrides, this method's mean error, and its root-mean-square error in a change, were: density 1% low and 5% (45 cases); Young's modulus 18% low and 21% (29 cases); index 1% high and 3% (34 cases); dielectric constant κ 3% low and 37% (76 cases); Tauc gap 13% low and 23% (31 cases, and 1 with no value). Over amorphous materials of all sorts, they were 1% high and 2% for 50 bond lengths, and 1% high and 13% for 53 coordination numbers. No formation energy or thermal conductivity was compared.", "properties": {"density": {"bar": "met", "least_change_taken_as_resolved": "12%"}, "Young's modulus": {"bar": "missed, with an error in a change of 21% (23% among films), against a bar of 11% and 64% for predicting no change", "least_change_taken_as_resolved": "26%"}, "refractive index": {"bar": "missed, with an error in a change of 4.1% among films, against a bar of 3.5% and 19% for predicting no change", "least_change_taken_as_resolved": "7%"}, "dielectric constant κ": {"bar": "missed, with an error in a change of 37% (45% among films), against a bar of 15% and 90% for predicting no change", "least_change_taken_as_resolved": "57%"}, "Tauc gap": {"bar": "missed, with an error in a change of 23%, against a bar of 9% and 39% for predicting no change", "least_change_taken_as_resolved": "26%"}, "mean bond length": {"bar": "missed, with an error in a change of 2.7% among films, against a bar of 2% and 22% for predicting no change", "least_change_taken_as_resolved": "4%"}, "mean coordination number": {"bar": "missed, with an error in a change of 13% (15% among films), against a bar of 10% and 69% for predicting no change", "least_change_taken_as_resolved": "17%"}}}, "known_limit": "In the comparison with measurements, five of nine films with much La or Zr had a calculated κ of 1.6 to 1.8 times the measured one, though two of LaLuO₃ had a third too little. So a rise in κ that comes from adding either may not be real.", "atoms_in_the_cell": {"La": 14, "O": 65, "Zr": 22}, "density_g_per_cm3": 5.852, "youngs_modulus_gpa": 113.892, "mean_coordination": 6.639, "mean_bond_length_angstrom": 2.281, "formation_energy_ev_per_atom": -3.731, "static_dielectric_constant": 25.979, "refractive_index": 2.136, "tauc_gap_ev": 5.136, "bulk_modulus_gpa": 110.963, "shear_modulus_gpa": 42.851, "electronic_dielectric_constant": 4.415, "hse06_gap_between_levels_at_gamma_ev": 4.98, "failures": [], "structure_from_the_learned_potential": {"cubic_cell_side_angstrom": 11.249, "positions_angstrom": {"La": [[2.868, 0.903, 9.562], [10.242, 9.813, 7.417], [10.161, 2.851, 7.632], [10.412, 2.19, 0.083], [5.125, 5.634, 7.107], [4.811, 5.839, 0.003], [11.103, 8.121, 3.442], [7.765, 8.227, 4.951], [3.525, 2.627, 1.866], [1.787, 11.051, 2.007], [5.493, 9.648, 7.696], [2.404, 10.236, 5.78], [7.608, 0.126, 9.926], [2.569, 3.002, 6.22]], "O": [[11.1, 4.313, 10.012], [6.288, 5.898, 9.441], [3.56, 0.454, 0.558], [1.047, 8.479, 7.051], [10.939, 6.463, 0.58], [0.86, 6.16, 8.413], [9.961, 10.903, 9.434], [9.856, 5.041, 6.501], [1.156, 5.686, 5.271], [4.741, 3.67, 5.783], [0.81, 8.974, 1.436], [8.73, 2.361, 9.415], [7.482, 6.163, 1.728], [5.995, 3.485, 11.024], [2.707, 3.153, 10.862], [3.974, 1.439, 7.381], [6.361, 3.67, 8.025], [3.423, 0.812, 3.676], [0.866, 1.959, 2.934], [10.697, 3.148, 4.876], [8.648, 7.131, 10.872], [10.485, 11.2, 1.556], [6.695, 7.548, 7.103], [1.22, 2.664, 8.314], [0.55, 10.362, 4.155], [0.434, 8.286, 10.083], [0.917, 0.267, 10.907], [4.752, 9.653, 5.064], [3.483, 6.955, 1.991], [1.343, 1.01, 5.909], [8.803, 9.773, 0.29], [2.791, 10.09, 8.221], [3.196, 4.567, 7.959], [8.851, 5.31, 9.004], [6.57, 10.232, 1.296], [8.175, 1.345, 0.937], [9.725, 7.544, 8.179], [7.648, 3.919, 3.122], [2.412, 8.105, 4.264], [10.094, 7.93, 5.489], [5.157, 10.796, 9.806], [6.866, 0.59, 7.561], [7.291, 9.175, 9.167], [3.974, 7.602, 8.059], [8.524, 3.976, 0.344], [4.081, 9.834, 2.333], [8.191, 9.925, 6.362], [5.701, 7.98, 0.199], [9.909, 5.464, 3.461], [9.166, 0.872, 3.793], [10.76, 3.831, 1.604], [1.134, 6.13, 2.545], [2.495, 6.081, 10.558], [7.255, 10.504, 3.89], [5.139, 4.433, 2.083], [5.657, 1.625, 2.207], [8.902, 8.718, 2.671], [6.255, 7.737, 3.095], [9.938, 0.747, 6.351], [4.576, 6.314, 4.495], [6.024, 1.163, 5.051], [2.467, 3.995, 3.622], [8.064, 2.706, 5.972], [3.023, 8.741, 10.884], [7.305, 5.712, 5.052]], "Zr": [[4.367, 8.322, 3.565], [9.402, 5.421, 1.445], [7.531, 8.215, 1.036], [2.268, 8.216, 8.803], [2.63, 6.016, 3.89], [8.533, 10.895, 2.177], [11.105, 1.031, 4.521], [10.81, 9.974, 11.051], [6.25, 5.598, 3.317], [5.737, 2.202, 6.81], [1.859, 4.32, 9.435], [7.742, 7.27, 8.84], [5.288, 0.114, 3.491], [10.521, 6.33, 9.804], [0.397, 4.056, 3.343], [6.974, 2.949, 1.458], [7.978, 0.512, 5.519], [8.746, 4.271, 4.94], [11.159, 6.6, 6.633], [1.747, 7.288, 0.753], [7.46, 4.026, 9.645], [4.686, 9.865, 0.267]]}}, "structure_relaxed_by_dft": {"cubic_cell_side_angstrom": 11.23, "positions_angstrom": {"La": [[2.879, 0.919, 9.533], [10.158, 9.777, 7.45], [10.18, 2.757, 7.606], [10.403, 2.191, 0.058], [5.117, 5.648, 7.072], [4.794, 5.825, 0.001], [11.096, 8.136, 3.456], [7.743, 8.196, 4.928], [3.537, 2.634, 1.831], [1.787, 11.056, 1.993], [5.539, 9.657, 7.655], [2.384, 10.23, 5.803], [7.583, 0.15, 9.936], [2.589, 2.985, 6.162]], "O": [[11.083, 4.28, 9.968], [6.269, 5.881, 9.45], [3.584, 0.47, 0.547], [0.998, 8.485, 7.051], [10.956, 6.431, 0.56], [0.878, 6.159, 8.405], [9.964, 10.96, 9.44], [9.864, 4.982, 6.529], [1.13, 5.651, 5.267], [4.764, 3.663, 5.715], [0.824, 8.967, 1.43], [8.713, 2.368, 9.386], [7.453, 6.14, 1.748], [5.984, 3.39, 10.977], [2.743, 3.189, 10.837], [3.985, 1.451, 7.353], [6.365, 3.711, 7.981], [3.392, 0.836, 3.701], [0.847, 1.958, 2.907], [10.674, 3.126, 4.87], [8.661, 7.091, 10.905], [10.478, 11.173, 1.561], [6.699, 7.524, 7.111], [1.249, 2.635, 8.315], [0.557, 10.354, 4.139], [0.424, 8.286, 10.064], [0.933, 0.306, 10.901], [4.737, 9.653, 5.063], [3.471, 6.946, 2.0], [1.3, 1.018, 5.925], [8.813, 9.74, 0.294], [2.748, 10.103, 8.211], [3.185, 4.566, 7.899], [8.823, 5.325, 9.019], [6.573, 10.199, 1.238], [8.176, 1.343, 0.937], [9.706, 7.512, 8.169], [7.617, 3.886, 3.155], [2.402, 8.094, 4.3], [10.048, 7.899, 5.485], [5.165, 10.761, 9.777], [6.856, 0.603, 7.573], [7.375, 9.188, 9.124], [3.961, 7.626, 7.999], [8.483, 3.989, 0.348], [4.082, 9.834, 2.334], [8.099, 9.897, 6.353], [5.71, 7.962, 0.15], [9.881, 5.44, 3.462], [9.144, 0.869, 3.782], [10.736, 3.846, 1.582], [1.114, 6.142, 2.555], [2.512, 6.072, 10.539], [7.22, 10.496, 3.858], [5.157, 4.403, 2.051], [5.654, 1.606, 2.218], [8.882, 8.698, 2.687], [6.221, 7.711, 3.088], [9.907, 0.691, 6.33], [4.562, 6.306, 4.511], [6.011, 1.161, 5.058], [2.456, 3.991, 3.592], [8.052, 2.676, 5.969], [3.024, 8.728, 10.854], [7.285, 5.698, 5.071]], "Zr": [[4.339, 8.31, 3.568], [9.379, 5.428, 1.436], [7.516, 8.192, 1.046], [2.261, 8.216, 8.786], [2.616, 6.004, 3.903], [8.517, 10.875, 2.163], [11.075, 1.026, 4.496], [10.805, 9.973, 11.039], [6.224, 5.562, 3.335], [5.752, 2.224, 6.798], [1.869, 4.316, 9.396], [7.724, 7.25, 8.849], [5.252, 0.122, 3.519], [10.505, 6.302, 9.785], [0.384, 4.05, 3.328], [6.959, 2.94, 1.462], [7.952, 0.501, 5.497], [8.73, 4.259, 4.956], [11.127, 6.581, 6.631], [1.729, 7.26, 0.757], [7.44, 4.014, 9.628], [4.685, 9.84, 0.261]]}}, "run_times": ["melt and quench on the learned potential PET-MAD-S 1.6, 6 runs (101 to 104 atoms): 5,806 to 8,698 s each on 4 vCPUs (AMD EPYC).", "r²SCAN+rVV10 relaxation in VASP, 6 runs (101 to 104 atoms): 322 to 5,520 s each on 16 vCPUs (AMD EPYC, Intel Xeon).", "r²SCAN response to a field in VASP, 4 runs (101 to 104 atoms): 2,174 to 5,664 s each on 16 vCPUs (AMD EPYC, Intel Xeon).", "r²SCAN+rVV10 force constants in VASP, 4 runs (101 to 104 atoms): 860 to 1,287 s each on 16 vCPUs (AMD EPYC, Intel Xeon).", "r²SCAN+rVV10 elastic constants in VASP, 6 runs (101 to 104 atoms): 1,189 to 2,270 s each on 16 vCPUs (AMD EPYC, Intel Xeon).", "HSE06 levels in VASP, 4 runs (101 to 104 atoms): 405 to 517 s each on 16 vCPUs (AMD EPYC, Intel Xeon).", "r²SCAN optical spectrum in VASP, 4 runs (101 to 104 atoms): 870 to 1,701 s each on 16 vCPUs (AMD EPYC, Intel Xeon)."]}